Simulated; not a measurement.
{"material": "amorphous Ga₀.₆Sc₀.₄O₁.₅ on GaN", "family": "amorphous insulators on GaN and silicon carbide", "design": {"channel": "GaN", "host": "Ga", "guest": "Sc", "share": 0.4, "nitrogen": 0}, "what": "one cell of amorphous Ga₀.₆Sc₀.₄O₁.₅", "formula": "Ga29Sc19O72", "method": "Quenched from the melt with the learned potential PET-MAD, which also gave the vibrations, and relaxed with its cell in r²SCAN (our DFT code). The gap with vibrations is from one snapshot, so its difference from the gap at rest is noisy. A gap is at Γ. It passes over one filled level for every 20 anions, and up to as many empty ones that are spread over fewer than ten atoms. The optical permittivity is from r²SCAN in VASP.", "check_against_measurements": {"summary": "Barriers for holes were compared with 18 photoemission values from three groups, mostly of simple oxides on GaN. A change of insulator within one group's values was 0.63 eV off, against 1.03 eV for predicting no change, but among the metal oxides alone it was hardly better than predicting no change. Barriers for electrons failed the same check (1.6 eV off, no better than no change), and oxynitrides, the interface's own dipole and the other properties are unchecked.", "properties": {"barrier for holes": {"bar": "missed, with an error in a change of 0.63 eV, where 0.5 was allowed and predicting no change gives 1.03", "least_change_taken_as_resolved": "0.65 eV"}}, "failed": {"barrier for electrons": "an error in a change of 1.63 eV, against a bar of 0.50 and 1.60 for predicting no change"}}, "known_limit": "Against 12 measured cases on GaN and SiC, ten of this method's conduction edges were within about 0.8 eV, as often high as low. MgO's was about 3 eV too low, and that of an oxide of Al and Ti 1.5 eV too high. So a change in the barrier for electrons between insulators was no better than predicting none.", "caveats": ["By our own rule, a cell is partly crystallised if its cations' strongest Bragg peak is over half a perfect crystal's. Glassy ones have 0.15 to 0.4 of it, and some lie between.", "The hybrid's gaps of these glasses can miss those of real films by about 2 eV either way. Silica's is 9.9 eV against a measured 8.9 (Afanas'ev and Stesmans, 2000), and MgO's barriers on GaN are 2.3 eV for holes and 0.1 for electrons, against a measured 1.2 and 2.8 (Supardan and colleagues, 2019)."], "quench_ps": 15.3, "partly_crystallised": false, "density_g_cm3": 4.462, "optical_permittivity_zz": 3.621, "gap_ev": {"r2scan": 3.555, "hse06": 4.656, "dielectric_dependent_pbe0": 5.654, "dielectric_dependent_pbe0_with_vibrations": 5.395}, "cations": {"Ga": {"anions_around": 4.379, "median_bond_angstrom": 1.87}, "Sc": {"anions_around": 6.0, "median_bond_angstrom": 2.12}}, "largest_force_left_ev_angstrom": 0.031, "structure_from_learned_potential": {"lattice_angstrom": [[11.53, 0.0, 0.0], [0.0, 11.53, 0.0], [0.0, 0.0, 11.53]], "sites_fractional": [["O", 0.6529, 0.193, 0.6247], ["O", 0.267, 0.7084, 0.9583], ["O", 0.6097, 0.3441, 0.1546], ["O", 0.2155, 0.0132, 0.1578], ["O", 0.0247, 0.5581, 0.0059], ["O", 0.3088, 0.1014, 0.9629], ["O", 0.2059, 0.0934, 0.7522], ["Sc", 0.8883, 0.0869, 0.3967], ["Sc", 0.5911, 0.6797, 0.811], ["O", 0.8164, 0.3786, 0.9693], ["O", 0.5552, 0.8355, 0.3676], ["O", 0.7149, 0.0113, 0.4177], ["O", 0.5027, 0.5858, 0.9186], ["O", 0.3603, 0.0568, 0.3685], ["Ga", 0.0142, 0.5031, 0.2922], ["O", 0.6303, 0.5381, 0.7188], ["Ga", 0.5667, 0.2937, 0.532], ["Ga", 0.519, 0.4572, 0.2139], ["Sc", 0.844, 0.2239, 0.6371], ["Sc", 0.7289, 0.9096, 0.272], ["O", 0.5667, 0.3412, 0.8504], ["Sc", 0.4552, 0.7054, 0.2939], ["Sc", 0.2591, 0.4598, 0.3513], ["Ga", 0.3873, 0.2273, 0.3348], ["Sc", 0.7226, 0.4199, 0.8289], ["Sc", 0.0577, 0.4784, 0.5868], ["Ga", 0.1315, 0.8398, 0.5264], ["O", 0.1185, 0.9185, 0.9572], ["O", 0.7187, 0.7674, 0.8953], ["Ga", 0.0964, 0.1589, 0.6622], ["Ga", 0.2948, 0.3567, 0.6167], ["Ga", 0.9332, 0.9276, 0.6262], ["O", 0.3, 0.6441, 0.362], ["O", 0.414, 0.3975, 0.3164], ["Sc", 0.952, 0.9809, 0.0693], ["Sc", 0.5299, 0.0197, 0.3855], ["Ga", 0.5687, 0.9661, 0.059], ["O", 0.9666, 0.1562, 0.0582], ["O", 0.6629, 0.423, 0.4975], ["O", 0.3076, 0.4617, 0.9664], ["Sc", 0.0722, 0.738, 0.9999], ["O", 0.4856, 0.6487, 0.5041], ["Ga", 0.7741, 0.9115, 0.8383], ["O", 0.781, 0.5982, 0.1086], ["O", 0.5951, 0.5763, 0.2965], ["Ga", 0.3741, 0.6008, 0.0122], ["O", 0.5326, 0.7876, 0.6969], ["O", 0.0482, 0.3473, 0.9247], ["O", 0.0364, 0.1237, 0.5171], ["Sc", 0.4626, 0.9297, 0.7772], ["Ga", 0.3248, 0.1731, 0.8253], ["O", 0.3763, 0.8421, 0.2019], ["Ga", 0.0182, 0.2493, 0.1709], ["Ga", 0.8847, 0.484, 0.0592], ["O", 0.1591, 0.7761, 0.1453], ["O", 0.4633, 0.8987, 0.9605], ["O", 0.1231, 0.5209, 0.7427], ["O", 0.3639, 0.5849, 0.7176], ["Sc", 0.2888, 0.8798, 0.0428], ["O", 0.5975, 0.1174, 0.9949], ["O", 0.2467, 0.4896, 0.5306], ["Ga", 0.7727, 0.7491, 0.0446], ["Ga", 0.283, 0.9489, 0.2864], ["O", 0.9622, 0.6308, 0.5903], ["O", 0.033, 0.6547, 0.3467], ["O", 0.8736, 0.9958, 0.2346], ["O", 0.1436, 0.3014, 0.6035], ["Ga", 0.1707, 0.716, 0.2895], ["Ga", 0.2695, 0.1535, 0.1031], ["O", 0.7726, 0.2579, 0.7957], ["O", 0.6712, 0.8515, 0.1125], ["O", 0.4522, 0.3748, 0.6044], ["O", 0.6589, 0.9949, 0.7646], ["O", 0.3104, 0.3223, 0.7766], ["Sc", 0.4327, 0.448, 0.8129], ["O", 0.2991, 0.8625, 0.7841], ["O", 0.5837, 0.0424, 0.2073], ["Ga", 0.7428, 0.6074, 0.2674], ["O", 0.0621, 0.7285, 0.8207], ["Sc", 0.1628, 0.4295, 0.0489], ["O", 0.9691, 0.8557, 0.4868], ["O", 0.4568, 0.1057, 0.7676], ["Sc", 0.6094, 0.1728, 0.8221], ["O", 0.9528, 0.4008, 0.1794], ["O", 0.97, 0.1748, 0.7522], ["O", 0.857, 0.8283, 0.7235], ["Sc", 0.2312, 0.6864, 0.7756], ["O", 0.5372, 0.9582, 0.5592], ["Ga", 0.5732, 0.7964, 0.5309], ["O", 0.5265, 0.2003, 0.412], ["O", 0.4041, 0.2026, 0.1751], ["Ga", 0.9314, 0.6824, 0.7387], ["O", 0.9194, 0.8046, 0.0471], ["Ga", 0.5618, 0.1966, 0.1323], ["O", 0.1729, 0.2766, 0.1317], ["O", 0.8483, 0.5211, 0.3609], ["O", 0.2187, 0.728, 0.5954], ["O", 0.0172, 0.1821, 0.31], ["O", 0.061, 0.4097, 0.4136], ["O", 0.7961, 0.7516, 0.3037], ["O", 0.8996, 0.3907, 0.6012], ["Ga", 0.6191, 0.5641, 0.5595], ["Ga", 0.8189, 0.3953, 0.4589], ["Ga", 0.1654, 0.9458, 0.8065], ["Ga", 0.6735, 0.0338, 0.5941], ["O", 0.0886, 0.9297, 0.661], ["Ga", 0.0167, 0.4851, 0.8522], ["O", 0.872, 0.5517, 0.8152], ["O", 0.8365, 0.0458, 0.597], ["Sc", 0.8862, 0.7042, 0.4495], ["O", 0.2533, 0.2791, 0.4022], ["O", 0.8515, 0.0116, 0.9307], ["O", 0.1868, 0.8596, 0.3788], ["Sc", 0.9137, 0.2269, 0.9091], ["Ga", 0.1003, 0.2481, 0.4321], ["O", 0.7096, 0.697, 0.5299], ["O", 0.8215, 0.2386, 0.4457], ["Ga", 0.3355, 0.6222, 0.5572], ["O", 0.4316, 0.5874, 0.157], ["O", 0.1623, 0.5087, 0.212]]}, "structure_after_r2scan": {"lattice_angstrom": [[11.352, -0.161, 0.405], [-0.161, 11.259, 0.294], [0.405, 0.294, 11.754]], "sites_fractional": [["O", 0.646, 0.1972, 0.6338], ["O", 0.2332, 0.6353, 0.9516], ["O", 0.6203, 0.3487, 0.1489], ["O", 0.2039, 0.0311, 0.17], ["O", 0.9993, 0.5609, 0.0037], ["O", 0.3014, 0.1064, 0.9732], ["O", 0.2129, 0.0768, 0.7471], ["Sc", 0.8816, 0.0664, 0.3934], ["Sc", 0.6499, 0.6683, 0.7971], ["O", 0.837, 0.3869, 0.9469], ["O", 0.5512, 0.835, 0.3744], ["O", 0.7139, 0.0133, 0.4044], ["O", 0.5088, 0.6061, 0.8933], ["O", 0.3544, 0.055, 0.3802], ["Ga", 0.0076, 0.5077, 0.2867], ["O", 0.6223, 0.5129, 0.715], ["Ga", 0.5654, 0.2882, 0.5317], ["Ga", 0.5235, 0.4647, 0.2018], ["Sc", 0.8647, 0.2118, 0.6358], ["Sc", 0.7198, 0.914, 0.268], ["O", 0.5842, 0.3327, 0.8681], ["Sc", 0.4792, 0.7301, 0.2553], ["Sc", 0.2536, 0.458, 0.3414], ["Ga", 0.3826, 0.226, 0.3394], ["Sc", 0.737, 0.4062, 0.8009], ["Sc", 0.0624, 0.4797, 0.5851], ["Ga", 0.115, 0.8154, 0.5202], ["O", 0.1182, 0.9228, 0.9549], ["O", 0.716, 0.775, 0.918], ["Ga", 0.1195, 0.1732, 0.6672], ["Ga", 0.3066, 0.4026, 0.6449], ["Ga", 0.9308, 0.932, 0.6178], ["O", 0.3165, 0.6562, 0.3373], ["O", 0.4086, 0.3971, 0.301], ["Sc", 0.9613, 0.9788, 0.0711], ["Sc", 0.5294, 0.0203, 0.3991], ["Ga", 0.5333, 0.9524, 0.0886], ["O", 0.9716, 0.1591, 0.059], ["O", 0.6669, 0.4186, 0.4881], ["O", 0.3438, 0.4359, 0.9826], ["Sc", 0.0727, 0.7351, 0.0002], ["O", 0.4791, 0.6523, 0.528], ["Ga", 0.7873, 0.9136, 0.8502], ["O", 0.7629, 0.587, 0.124], ["O", 0.5806, 0.5792, 0.2993], ["Ga", 0.3838, 0.5981, 0.0003], ["O", 0.565, 0.7777, 0.7066], ["O", 0.0663, 0.3541, 0.9161], ["O", 0.0353, 0.1471, 0.5401], ["Sc", 0.471, 0.9009, 0.7975], ["Ga", 0.328, 0.1528, 0.823], ["O", 0.392, 0.8837, 0.1909], ["Ga", 0.0162, 0.2497, 0.169], ["Ga", 0.8617, 0.4724, 0.0721], ["O", 0.1743, 0.7844, 0.1284], ["O", 0.4471, 0.8924, 0.9716], ["O", 0.0763, 0.5489, 0.7413], ["O", 0.3346, 0.5367, 0.7291], ["Sc", 0.2751, 0.9235, 0.0397], ["O", 0.5841, 0.1038, 0.0087], ["O", 0.2426, 0.5047, 0.5129], ["Ga", 0.7598, 0.7454, 0.0625], ["Ga", 0.2781, 0.9612, 0.2895], ["O", 0.9969, 0.6784, 0.5722], ["O", 0.03, 0.6613, 0.3392], ["O", 0.8758, 0.9923, 0.2288], ["O", 0.1566, 0.3313, 0.6347], ["Ga", 0.1742, 0.7134, 0.2706], ["Ga", 0.2708, 0.1767, 0.1066], ["O", 0.7812, 0.236, 0.7975], ["O", 0.633, 0.8235, 0.1383], ["O", 0.4599, 0.4002, 0.577], ["O", 0.664, 0.9892, 0.7842], ["O", 0.3465, 0.3055, 0.7745], ["Sc", 0.4525, 0.4409, 0.8303], ["O", 0.3005, 0.8426, 0.7943], ["O", 0.5878, 0.0439, 0.2182], ["Ga", 0.7358, 0.603, 0.285], ["O", 0.0708, 0.7567, 0.8194], ["Sc", 0.1703, 0.4485, 0.0237], ["O", 0.948, 0.8865, 0.4677], ["O", 0.4638, 0.0793, 0.7815], ["Sc", 0.609, 0.1605, 0.8412], ["O", 0.9397, 0.3961, 0.1863], ["O", 0.9825, 0.1629, 0.7555], ["O", 0.8584, 0.8276, 0.7287], ["Sc", 0.2346, 0.6699, 0.7684], ["O", 0.5417, 0.9511, 0.5669], ["Ga", 0.5802, 0.7879, 0.5365], ["O", 0.5197, 0.2021, 0.4167], ["O", 0.4054, 0.1992, 0.1807], ["Ga", 0.9561, 0.6884, 0.7315], ["O", 0.9131, 0.8004, 0.0585], ["Ga", 0.5674, 0.1958, 0.1361], ["O", 0.1716, 0.2982, 0.1297], ["O", 0.8491, 0.5239, 0.3638], ["O", 0.2356, 0.7386, 0.591], ["O", 0.0173, 0.17, 0.3051], ["O", 0.0513, 0.4126, 0.4135], ["O", 0.7931, 0.7531, 0.2992], ["O", 0.8914, 0.401, 0.6127], ["Ga", 0.5866, 0.537, 0.5629], ["Ga", 0.8248, 0.3939, 0.4676], ["Ga", 0.155, 0.9175, 0.791], ["Ga", 0.6594, 0.0341, 0.6261], ["O", 0.0877, 0.9211, 0.6416], ["Ga", 0.9813, 0.4819, 0.8651], ["O", 0.8467, 0.5742, 0.8029], ["O", 0.8218, 0.0414, 0.5957], ["Sc", 0.8792, 0.7181, 0.4411], ["O", 0.2382, 0.2782, 0.3918], ["O", 0.8615, 0.0172, 0.9361], ["O", 0.1831, 0.8467, 0.3715], ["Sc", 0.9222, 0.2128, 0.9058], ["Ga", 0.0816, 0.2475, 0.4188], ["O", 0.7099, 0.6823, 0.5269], ["O", 0.8431, 0.2371, 0.4555], ["Ga", 0.3254, 0.648, 0.4992], ["O", 0.4502, 0.601, 0.1354], ["O", 0.1602, 0.5276, 0.2065]]}, "run_times": ["r²SCAN and HSE06 on the channel's crystal in our DFT code (4 atoms): 11 s on 16 vCPUs (Intel Xeon).", "melt, quench and vibrations of the glass with PET-MAD, 6 runs (120 atoms): 2,672 to 3,173 s each on 4 vCPUs (AMD EPYC).", "r²SCAN relaxation of the glass in our DFT code, 6 runs (120 atoms): 121 to 399 s each on 16 vCPUs (AMD EPYC, Intel Xeon).", "levels of the glass in our DFT code, once with HSE06 and twice with dielectric-dependent PBE0, 6 runs (120 atoms): 369 to 924 s each on 16 vCPUs (AMD EPYC, Intel Xeon).", "melt and quench of the insulator on the channel with PET-MAD, 10 runs (302 atoms): 1,100 to 2,052 s each on 16 vCPUs (AMD EPYC, Intel Xeon).", "r²SCAN relaxation of the stack in our DFT code, 10 runs (392 atoms): 289 to 1,591 s each on 16 vCPUs (AMD EPYC, Intel Xeon)."]}